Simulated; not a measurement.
{"material": "amorphous Sc₀.₆Zr₀.₄O₁.₇ on monolayer MoS₂", "family": "amorphous insulators on monolayer channels", "design": {"channel": "MoS2", "host": "Sc", "guest": "Zr", "share": 0.4, "nitrogen": 0}, "what": "one periodic stack of amorphous Sc₀.₆Zr₀.₄O₁.₇ and monolayer MoS₂, with two interfaces", "formula": "Mo12Sc26Zr17H8O77S24", "method": "A stack is periodic, with one perfect trigonal prismatic sheet of 12 formula units between the two faces of a film of the insulator. The film was melted and quenched alone by the learned potential PET-MAD, with every mass set to 25 u, and four hydrogens on each face, which extra anions balance (two H₂O in an oxide). Restraints kept it within 21 Å, the anions apart, and each hydrogen on an anion near its face. That potential, with D3's dispersion, laid the sheet on the film and set the stack's height. Then r²SCAN+rVV10 relaxed its atoms for up to about eight steps at Γ, and r²SCAN at one other k-point lined up the sheet and the film's middle by the potentials at their atoms. The insulator's edges are medians over 6 cells of the glass alone, which PET-MAD quenched and r²SCAN relaxed. They are from PBE0 with 1/ε∞ of exact exchange, in one snapshot of PET-MAD's zero-point and 300 K vibrations. The sheet is cut from the 2H crystal, as r²SCAN+rVV10 relaxes that. Its edges are the free sheet's in HSE06, each moved as spin–orbit coupling moves r²SCAN's. The code is our DFT code, but for the crystal, the spin–orbit shifts and the glass's ε∞, which are VASP's.", "check_against_measurements": {"summary": "This method failed its check, against 20 barriers for holes by photoemission on MoS₂ and WS₂ of one or more layers. A change of insulator was 1.31 eV off (root mean square), where 0.5 was allowed and predicting no change gives 1.28. The values were 1.0 eV off, and the worst, one each of TiO₂ and ZnO, 2.5 eV. Three changes of channel on silica were 0.95 eV off, against 0.57. Six conduction edges by internal photoemission were from 0.4 eV too low to 1.4 eV too high. These figures are from before hydrogen was tethered to the anions in the melt. The channel's gap, which the barrier for electrons subtracts, is unchecked, as are the density, the permittivity and the bonds.", "properties": {}}, "caveats": ["The barriers rest on the dipoles of the film's faces, which the potential and the assumed amount of hydrogen set, and the standard errors leave that out. The potential feels no long-range field, and nothing keeps a film unpolarised. So a stack's barriers are for the film's middle, between faces whose own can differ by 2 eV. An insulator that is grown on a sheet may meet it quite differently, and its screening of the sheet's gap isn't included.", "A stack has a gap if r²SCAN gives it over 0.3 eV at its one k-point. The others are averaged in, and the mean is unsound if they are the majority.", "By our own rule, a cell is partly crystallised if its cations' strongest Bragg peak is over half a perfect crystal's. Glassy ones have 0.15 to 0.4 of it, and some lie between.", "The hybrid's gaps of these glasses can miss those of real films by about 2 eV either way. Silica's is 9.9 eV against a measured 8.9 (Afanas'ev and Stesmans, 2000).", "The quick quench leaves defects in some films, such as molecules of water, or silicon with under four anions."], "this_stack": {"electron_barrier_ev": 2.206, "hole_barrier_ev": 1.342, "r2scan_gap_at_one_k_point_ev": 2.053}, "mean_of_all_stacks": {"electron_barrier_ev": 2.392, "hole_barrier_ev": 1.156, "percent_with_a_gap": 100.0}, "partly_crystallised": false, "strongest_bragg_peak_of_the_cations": 0.387, "closest_pair_across_without_hydrogen": {"atoms": "S–O", "angstrom": 2.84}, "hydrogens_on_no_anion": 0, "oxygens_with_two_or_more_hydrogens": 0, "quench_ps": 13.8, "structure_from_learned_potential": {"lattice_angstrom": [[11.0, 0.0, 0.0], [-5.5, 9.526, 0.0], [0.0, 0.0, 22.787]], "sites_fractional": [["Mo", 0.1567, 0.6541, 0.07], ["S", 0.8254, 0.3232, 0.002], ["S", 0.8276, 0.3242, 0.1387], ["Mo", 0.3256, 0.9906, 0.0706], ["S", 0.9919, 0.6564, 0.0015], ["S", 0.9924, 0.6578, 0.1385], ["Mo", 0.1597, 0.1569, 0.0693], ["S", 0.8266, 0.8244, 0.0015], ["S", 0.8284, 0.8251, 0.1379], ["Mo", 0.3257, 0.4897, 0.069], ["S", 0.993, 0.1563, 0.0011], ["S", 0.9944, 0.1579, 0.138], ["Mo", 0.4933, 0.823, 0.0715], ["S", 0.1587, 0.4895, 0.0008], ["S", 0.1593, 0.4886, 0.1373], ["Mo", 0.4934, 0.3238, 0.0699], ["S", 0.16, 0.9902, 0.0013], ["S", 0.1587, 0.9909, 0.1382], ["Mo", 0.6604, 0.6582, 0.0703], ["S", 0.327, 0.3232, 0.001], ["S", 0.326, 0.3241, 0.1374], ["Mo", 0.8279, 0.9909, 0.0703], ["S", 0.4936, 0.6585, 0.0019], ["S", 0.4911, 0.655, 0.1383], ["Mo", 0.6605, 0.1579, 0.071], ["S", 0.3261, 0.8223, 0.0043], ["S", 0.3227, 0.8206, 0.1381], ["Mo", 0.827, 0.4902, 0.0704], ["S", 0.4938, 0.1564, 0.0021], ["S", 0.4933, 0.1577, 0.1388], ["Mo", 0.9931, 0.8241, 0.0696], ["S", 0.6614, 0.4918, 0.0027], ["S", 0.6602, 0.4911, 0.1385], ["Mo", 0.9926, 0.3228, 0.0694], ["S", 0.6598, 0.9913, 0.0038], ["S", 0.6608, 0.9909, 0.1393], ["O", 0.9401, 0.2124, 0.2925], ["Zr", 0.2134, 0.8869, 0.8169], ["O", 0.9684, 0.3894, 0.4153], ["O", 0.7929, 0.1611, 0.7375], ["O", 0.6048, 0.3159, 0.7536], ["O", 0.6826, 0.1248, 0.4014], ["O", 0.3318, 0.3582, 0.6392], ["O", 0.5986, 0.5496, 0.5054], ["O", 0.8294, 0.0641, 0.6246], ["Zr", 0.2839, 0.4378, 0.7762], ["Sc", 0.0424, 0.6081, 0.4424], ["O", 0.4598, 0.7117, 0.3427], ["Sc", 0.1301, 0.3631, 0.4505], ["O", 0.5514, 0.2057, 0.3131], ["Zr", 0.2872, 0.7522, 0.3063], ["O", 0.847, 0.3825, 0.6174], ["O", 0.9034, 0.6295, 0.5052], ["O", 0.2381, 0.0152, 0.5434], ["Zr", 0.4896, 0.1691, 0.5845], ["Sc", 0.4397, 0.7664, 0.8351], ["O", 0.9899, 0.7746, 0.6084], ["Sc", 0.5325, 0.4898, 0.5925], ["O", 0.436, 0.9135, 0.2555], ["O", 0.638, 0.2741, 0.5253], ["O", 0.3793, 0.6058, 0.5722], ["Sc", 0.4324, 0.3008, 0.7019], ["O", 0.0332, 0.2987, 0.6544], ["O", 0.0645, 0.0494, 0.6494], ["Sc", 0.0456, 0.136, 0.3515], ["Zr", 0.1226, 0.6296, 0.719], ["O", 0.1422, 0.8384, 0.4384], ["O", 0.6759, 0.9636, 0.3196], ["Sc", 0.3316, 0.9248, 0.4768], ["O", 0.1423, 0.0085, 0.76], ["O", 0.8328, 0.8888, 0.703], ["Sc", 0.485, 0.9529, 0.7037], ["Sc", 0.7292, 0.037, 0.8138], ["O", 0.3732, 0.3035, 0.7931], ["Sc", 0.6178, 0.7281, 0.7052], ["O", 0.5225, 0.831, 0.646], ["O", 0.0501, 0.7666, 0.7383], ["O", 0.7009, 0.4102, 0.425], ["O", 0.5863, 0.3611, 0.6395], ["Zr", 0.3257, 0.7579, 0.5912], ["O", 0.566, 0.87, 0.7651], ["O", 0.4005, 0.0209, 0.7668], ["Sc", 0.2248, 0.452, 0.6282], ["O", 0.5189, 0.4439, 0.2762], ["O", 0.5901, 0.3869, 0.8723], ["O", 0.633, 0.8757, 0.8753], ["O", 0.2542, 0.5422, 0.7117], ["O", 0.1318, 0.2482, 0.7504], ["Sc", 0.6508, 0.4144, 0.3356], ["O", 0.93, 0.4725, 0.73], ["Sc", 0.5669, 0.512, 0.8119], ["O", 0.4035, 0.2888, 0.5469], ["Sc", 0.7715, 0.2821, 0.4593], ["Sc", 0.5131, 0.3333, 0.4686], ["Zr", 0.0428, 0.8468, 0.3608], ["Zr", 0.9298, 0.2648, 0.5765], ["O", 0.9859, 0.4371, 0.5199], ["O", 0.351, 0.8677, 0.879], ["Sc", 0.6469, 0.9779, 0.5814], ["O", 0.4473, 0.8215, 0.477], ["O", 0.0247, 0.8365, 0.8519], ["Zr", 0.9505, 0.1187, 0.7061], ["O", 0.4417, 0.3308, 0.3853], ["Zr", 0.4997, 0.187, 0.8268], ["O", 0.0046, 0.1523, 0.4337], ["O", 0.3481, 0.5059, 0.4469], ["Sc", 0.0457, 0.8545, 0.5145], ["O", 0.1329, 0.5883, 0.6265], ["O", 0.1752, 0.3579, 0.3579], ["O", 0.9198, 0.0288, 0.8036], ["Sc", 0.8532, 0.8699, 0.6117], ["Sc", 0.3829, 0.1199, 0.3665], ["O", 0.7871, 0.1288, 0.5172], ["Sc", 0.1555, 0.9341, 0.6766], ["O", 0.1815, 0.0684, 0.3556], ["O", 0.8281, 0.3808, 0.3101], ["Sc", 0.8469, 0.9729, 0.4769], ["O", 0.2962, 0.081, 0.861], ["Zr", 0.194, 0.1587, 0.5791], ["O", 0.6408, 0.6007, 0.3669], ["O", 0.6712, 0.7057, 0.2455], ["O", 0.1684, 0.5652, 0.2665], ["Sc", 0.1639, 0.1467, 0.8234], ["O", 0.4485, 0.9655, 0.5629], ["O", 0.6678, 0.8227, 0.428], ["Zr", 0.9664, 0.5778, 0.5786], ["Sc", 0.4012, 0.4891, 0.3635], ["O", 0.1677, 0.6187, 0.3776], ["O", 0.1695, 0.3312, 0.8562], ["Sc", 0.5078, 0.6762, 0.4916], ["O", 0.7019, 0.8484, 0.5446], ["O", 0.1463, 0.8162, 0.2986], ["O", 0.4845, 0.5154, 0.7296], ["O", 0.4227, 0.123, 0.4516], ["O", 0.1737, 0.7294, 0.5307], ["O", 0.9079, 0.9147, 0.331], ["O", 0.9125, 0.8428, 0.448], ["O", 0.7216, 0.6881, 0.7835], ["O", 0.6031, 0.1225, 0.6501], ["O", 0.3308, 0.1198, 0.6511], ["O", 0.9903, 0.9991, 0.5426], ["O", 0.2424, 0.7126, 0.7932], ["Sc", 0.7664, 0.6321, 0.4409], ["O", 0.9177, 0.639, 0.3832], ["Zr", 0.7514, 0.3111, 0.6992], ["O", 0.1292, 0.302, 0.5473], ["Zr", 0.6937, 0.7883, 0.3226], ["O", 0.3778, 0.9196, 0.3779], ["Zr", 0.9199, 0.8422, 0.783], ["Sc", 0.7094, 0.1661, 0.3126], ["O", 0.6407, 0.1383, 0.8482], ["O", 0.428, 0.5786, 0.8364], ["O", 0.2806, 0.8328, 0.6696], ["O", 0.6732, 0.6695, 0.6332], ["Zr", 0.551, 0.9084, 0.396], ["Zr", 0.0356, 0.4391, 0.3259], ["H", 0.6117, 0.6015, 0.2464], ["H", 0.4086, 0.9732, 0.2373], ["H", 0.4759, 0.3711, 0.247], ["H", 0.9493, 0.1983, 0.2512], ["H", 0.2092, 0.3744, 0.8935], ["H", 0.6517, 0.4095, 0.9057], ["H", 0.3908, 0.9328, 0.9111], ["H", 0.6464, 0.8972, 0.9167]]}, "structure_after_r2scan": {"lattice_angstrom": [[11.0, 0.0, 0.0], [-5.5, 9.526, 0.0], [0.0, 0.0, 22.787]], "sites_fractional": [["Mo", 0.1881, 0.5834, 0.0743], ["S", 0.8557, 0.2505, 0.0058], ["S", 0.855, 0.2509, 0.1431], ["Mo", 0.3551, 0.9167, 0.0743], ["S", 0.0222, 0.5843, 0.0055], ["S", 0.0218, 0.584, 0.143], ["Mo", 0.1891, 0.0838, 0.0744], ["S", 0.8558, 0.7517, 0.006], ["S", 0.8558, 0.7496, 0.1435], ["Mo", 0.3546, 0.4166, 0.0734], ["S", 0.0217, 0.083, 0.0062], ["S", 0.0232, 0.0844, 0.1437], ["Mo", 0.5213, 0.7498, 0.0749], ["S", 0.1873, 0.4165, 0.0055], ["S", 0.189, 0.4172, 0.1429], ["Mo", 0.5219, 0.2513, 0.0733], ["S", 0.1883, 0.9172, 0.0058], ["S", 0.1891, 0.9169, 0.1431], ["Mo", 0.689, 0.5849, 0.0743], ["S", 0.3542, 0.2499, 0.005], ["S", 0.3564, 0.2513, 0.1425], ["Mo", 0.856, 0.9169, 0.0756], ["S", 0.5222, 0.5847, 0.0053], ["S", 0.5196, 0.5817, 0.1417], ["Mo", 0.6887, 0.0844, 0.0744], ["S", 0.3555, 0.7495, 0.006], ["S", 0.3539, 0.7493, 0.1429], ["Mo", 0.8561, 0.4179, 0.0742], ["S", 0.5218, 0.0835, 0.0053], ["S", 0.5221, 0.0858, 0.1418], ["Mo", 0.022, 0.7505, 0.0743], ["S", 0.6905, 0.4189, 0.0059], ["S", 0.6883, 0.4173, 0.1427], ["Mo", 0.0218, 0.25, 0.0745], ["S", 0.6898, 0.917, 0.0079], ["S", 0.6879, 0.9177, 0.1437], ["O", 0.9287, 0.2308, 0.2925], ["Zr", 0.205, 0.9071, 0.8185], ["O", 0.9564, 0.4073, 0.4139], ["O", 0.786, 0.1822, 0.7353], ["O", 0.5959, 0.3306, 0.7504], ["O", 0.6697, 0.1422, 0.399], ["O", 0.33, 0.3851, 0.638], ["O", 0.5912, 0.57, 0.5037], ["O", 0.8243, 0.0857, 0.6226], ["Zr", 0.2773, 0.4603, 0.7747], ["Sc", 0.0337, 0.6261, 0.4411], ["O", 0.4501, 0.7308, 0.3405], ["Sc", 0.1218, 0.3835, 0.45], ["O", 0.5404, 0.2259, 0.3097], ["Zr", 0.2728, 0.7671, 0.3044], ["O", 0.8421, 0.4028, 0.6136], ["O", 0.8962, 0.6475, 0.5033], ["O", 0.2318, 0.036, 0.5428], ["Zr", 0.4817, 0.1895, 0.5826], ["Sc", 0.4301, 0.7891, 0.835], ["O", 0.9814, 0.7942, 0.6066], ["Sc", 0.5271, 0.5116, 0.5909], ["O", 0.4152, 0.9245, 0.251], ["O", 0.6292, 0.2946, 0.5233], ["O", 0.3726, 0.6296, 0.5702], ["Sc", 0.4274, 0.3251, 0.7005], ["O", 0.0282, 0.3205, 0.6525], ["O", 0.0579, 0.0693, 0.6485], ["Sc", 0.0383, 0.1559, 0.3499], ["Zr", 0.1161, 0.6525, 0.7184], ["O", 0.134, 0.8566, 0.4373], ["O", 0.6652, 0.983, 0.3162], ["Sc", 0.3244, 0.9448, 0.4755], ["O", 0.1378, 0.0301, 0.7594], ["O", 0.8249, 0.9102, 0.7017], ["Sc", 0.4796, 0.9757, 0.703], ["Sc", 0.7232, 0.0603, 0.8124], ["O", 0.3697, 0.3264, 0.793], ["Sc", 0.6099, 0.7518, 0.7049], ["O", 0.5163, 0.8531, 0.6455], ["O", 0.0421, 0.7879, 0.7379], ["O", 0.6897, 0.4279, 0.4221], ["O", 0.5817, 0.3838, 0.6377], ["Zr", 0.3196, 0.7807, 0.5907], ["O", 0.5581, 0.892, 0.7648], ["O", 0.3918, 0.0373, 0.7677], ["Sc", 0.219, 0.4749, 0.6266], ["O", 0.4892, 0.4659, 0.2791], ["O", 0.5863, 0.4099, 0.8715], ["O", 0.6248, 0.8998, 0.874], ["O", 0.2479, 0.5648, 0.7107], ["O", 0.1308, 0.2702, 0.747], ["Sc", 0.639, 0.4343, 0.3346], ["O", 0.9239, 0.4931, 0.7272], ["Sc", 0.5584, 0.5383, 0.8138], ["O", 0.3951, 0.3091, 0.5455], ["Sc", 0.759, 0.2984, 0.4566], ["Sc", 0.5026, 0.3533, 0.4672], ["Zr", 0.0324, 0.8653, 0.3607], ["Zr", 0.9255, 0.2856, 0.5743], ["O", 0.991, 0.4626, 0.5184], ["O", 0.3362, 0.8813, 0.8833], ["Sc", 0.6417, 0.0003, 0.5796], ["O", 0.4381, 0.8407, 0.4741], ["O", 0.0163, 0.8603, 0.8515], ["Zr", 0.9443, 0.141, 0.7042], ["O", 0.4324, 0.3491, 0.3839], ["Zr", 0.4926, 0.2093, 0.8247], ["O", 0.9972, 0.1721, 0.4321], ["O", 0.3399, 0.5237, 0.4453], ["Sc", 0.0386, 0.8742, 0.514], ["O", 0.1283, 0.6109, 0.6263], ["O", 0.1657, 0.3772, 0.3562], ["O", 0.9152, 0.0529, 0.8009], ["Sc", 0.8452, 0.8894, 0.6106], ["Sc", 0.3741, 0.1395, 0.3651], ["O", 0.7807, 0.151, 0.515], ["Sc", 0.1508, 0.9575, 0.6764], ["O", 0.1723, 0.0861, 0.3543], ["O", 0.8172, 0.4, 0.3085], ["Sc", 0.8396, 0.9937, 0.4752], ["O", 0.2907, 0.1027, 0.8606], ["Zr", 0.1869, 0.1787, 0.5779], ["O", 0.6343, 0.6214, 0.3654], ["O", 0.6673, 0.7238, 0.2446], ["O", 0.1567, 0.5802, 0.2643], ["Sc", 0.1591, 0.1695, 0.821], ["O", 0.4429, 0.9866, 0.5609], ["O", 0.6599, 0.8437, 0.4251], ["Zr", 0.9636, 0.5993, 0.5768], ["Sc", 0.3907, 0.5066, 0.3599], ["O", 0.1586, 0.6349, 0.3759], ["O", 0.1588, 0.3515, 0.8534], ["Sc", 0.4961, 0.6941, 0.4894], ["O", 0.6952, 0.8702, 0.5427], ["O", 0.1318, 0.83, 0.2979], ["O", 0.4783, 0.539, 0.7307], ["O", 0.4139, 0.143, 0.4507], ["O", 0.1671, 0.7538, 0.5309], ["O", 0.8988, 0.9349, 0.33], ["O", 0.9043, 0.8616, 0.4471], ["O", 0.713, 0.7138, 0.7846], ["O", 0.5969, 0.1433, 0.6478], ["O", 0.3252, 0.1432, 0.6504], ["O", 0.9839, 0.0207, 0.5411], ["O", 0.2342, 0.7335, 0.7936], ["Sc", 0.7585, 0.651, 0.4402], ["O", 0.9093, 0.6568, 0.3824], ["Zr", 0.7449, 0.3323, 0.6959], ["O", 0.1243, 0.3225, 0.5452], ["Zr", 0.6861, 0.8099, 0.3216], ["O", 0.3682, 0.9399, 0.3753], ["Zr", 0.9124, 0.8642, 0.7816], ["Sc", 0.6994, 0.1862, 0.3112], ["O", 0.6344, 0.1615, 0.8464], ["O", 0.4174, 0.6007, 0.8371], ["O", 0.2748, 0.8558, 0.6692], ["O", 0.6634, 0.6915, 0.6326], ["Zr", 0.5394, 0.9252, 0.393], ["Zr", 0.0244, 0.4561, 0.3246], ["H", 0.5979, 0.6221, 0.2472], ["H", 0.4012, 0.0033, 0.2449], ["H", 0.4342, 0.3897, 0.2525], ["H", 0.9337, 0.2167, 0.2509], ["H", 0.1977, 0.3977, 0.8903], ["H", 0.6575, 0.4309, 0.9009], ["H", 0.383, 0.9508, 0.9135], ["H", 0.6486, 0.909, 0.9152]]}, "definitions": "The barrier for holes is the channel's valence edge less the insulator's, and that for electrons is the insulator's conduction edge less the channel's. By our own rule, the glass's valence edge passes over one filled level for every 20 anions, which in oxides usually puts it 0.2 to 0.7 eV under the highest, and with nitrogen can put it further. Its conduction edge passes over up to as many empty levels that are spread over fewer than ten atoms.", "run_times": ["r²SCAN and HSE06 on the channel in our DFT code, 2 runs (3 to 12 atoms): 8 to 30 s each on 16 vCPUs (AMD EPYC, Intel Xeon).", "melt, quench and vibrations of the glass with PET-MAD, 6 runs (108 atoms): 1,836 to 2,384 s each on 4 vCPUs (AMD EPYC).", "r²SCAN relaxation of the glass in our DFT code, 6 runs (108 atoms): 117 to 609 s each on 16 vCPUs (AMD EPYC, Intel Xeon).", "levels of the glass in our DFT code, once with HSE06 and twice with dielectric-dependent PBE0, 6 runs (108 atoms): 247 to 283 s each on 16 vCPUs (AMD EPYC).", "melt and quench of the film with PET-MAD, 16 runs (128 atoms): 1,323 to 2,330 s each on 4 vCPUs (AMD EPYC).", "relaxation of the sheet on the film with PET-MAD and D3, 16 runs (164 atoms): 304 to 668 s each on 4 vCPUs (AMD EPYC).", "r²SCAN+rVV10 relaxation of the stack in our DFT code, 16 runs (164 atoms): 57 to 151 s each on 16 vCPUs (AMD EPYC, Intel Xeon)."]}